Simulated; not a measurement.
{"formula": "SnS", "space_group": "Pnma", "property": "point defect", "of": {"defect": "F on S's site"}, "method": {"name": "r²SCAN+rVV10 supercell at one k-point, searched from several starting structures in PBEsol, corrected for its size, and set against HSE06's band edges", "program": "VASP 6.6.1, with our DFT code for the band edges and the permittivity, and pydefect 0.10.1 for the correction", "known_error": "Twenty donors' levels were 0.15 eV from measured ones on average, but the seven deeper than 0.1 eV were 0.4 off and the worst 1.4; formation energies were 0.5 eV off for Schottky and Frenkel pairs, nearly all in halides, and a like calculation of neutral oxygen vacancies was 0.8 eV off."}, "notes": ["Charges from +1 to −1 were calculated, in a supercell of 48 atoms whose images lie 9.7 Å apart. There, at one mean-value k-point, away from Γ, VASP relaxed nine defect structures with PBEsol, and then, with r²SCAN+rVV10, the best at each charge that the defect held. A relaxation stops, often at its first step in the second functional, once it is predicted to gain under 4 meV more in the first or 8 meV in the second, and that gain is counted. One that runs out of steps may have up to 50 meV left. The size correction (after Kumagai and Oba) uses a static permittivity of 23 to 33 by axis.", "F₂ is taken as no richer than at 1000 K and 1 bar, and all else is at 0 K.", "Only the nearest neighbours are listed, so longer bonds may be left out."], "caution": "The crystal's structure or ground state is in some doubt; see the notes after the results.", "values": {"host_band_gap_eV": 1.18, "stable_charges": [1, -1], "further_charges_may_be_stable": true, "transition_levels": [{"charges": "+1/-1", "above_valence_band_eV": 1.0, "below_conduction_band_eV": 0.18}], "formation_energy_with_fermi_level_at_valence_band_top_eV": {"+1": 0.27, "0": 1.35, "-1": 2.26}, "formation_energy_with_fermi_level_in_mid_gap_eV": 0.85, "growth_for_these_energies": {"favours_the_defect": "most", "chemical_potentials_from_elements_at_0_K_eV": {"F": -3.66, "S": -1.04}, "in_equilibrium_with": ["elemental Sn", "solid SnF₂ from the Materials Project"]}, "capture_of_a_carrier": {"charge_before": -1, "captures": "hole", "zero_phonon_line_eV": 0.91, "relaxation_energy_eV": 0.36, "mean_phonon_energy_meV": 15, "huang_rhys_factor": null, "classical_barrier_to_nonradiative_capture_eV": 0.21, "emission_peak_if_radiative_eV": 0.55, "emission_width_at_300_K_eV": 0.33}}, "structure": {"cell": {"a": 11.176, "b": 3.956, "c": 4.444}, "sites": [["Sn", "4c", 0.1186, 0.25, 0.1289], ["S", "4c", 0.3501, 0.25, 0.0154]], "relaxed_in": "r²SCAN+rVV10", "starting_structure": "a measured one from the Crystallography Open Database"}, "ground_state": {"method": "r²SCAN+rVV10", "program": "our DFT code", "energy_above_hull_meV_per_atom": 0, "magnetic_order": "none"}, "notes_on_the_results": {"notes": ["Aligned by the mean electrostatic potential, HSE06's valence-band top lies 0.15 eV below r²SCAN+rVV10's, and its conduction-band bottom 0.05 eV above r²SCAN+rVV10's, whose gap is 0.98 eV with the supercell's settings. These values leave out spin–orbit coupling, which narrows the ground state's gap by 0.02 eV. Unless it is said below, a deep level stays put while those edges move, so its depth changes by that edge's shift.", "The level (+1/−1) takes more than one electron at once, but there the charge 0 lies 0.09 eV higher, so near that a negative U isn't shown.", "At a charge of +1, it has 2 Sn at 2.23 to 2.28 Å, where S had 3 Sn at 2.64 Å, and lies 0.7 Å off the site. At a charge of −1, it has 2 Sn at 2.07 to 2.78 Å, where S had 3 Sn at 2.64 Å, and lies 0.9 Å off the site, and one Sn atom has moved 0.7 Å towards the defect's site.", "At a charge of −1 the defect can capture a hole from the valence-band top, which frees 0.91 eV. The atoms then move, by 13.1 amu^½ Å in mass-weighted distance, and give 0.36 eV to phonons, so the emission peaks at 0.55 eV. Of that relaxation, 0.08 eV is the correction for the cell's size, mostly for the ions' polarisation beyond it. The motion and its forces are only those within the cell. By the forces that set off that motion, the phonons' mean energy is 15 meV, and so the Huang–Rhys factor is 24. That makes the band 0.17 eV wide at half its height in the cold, and 0.33 eV at 300 K. The two states' parabolas cross 0.21 eV up, which is the classical barrier to capture without light. Any error in HSE06's gap passes into these energies. This capture is at the level (0/−1), 0.91 eV above the valence-band top and 0.26 eV below the conduction-band bottom. That isn't among the levels above, since the state at a charge of 0 misses being stable by 0.09 eV where it comes nearest. In that state, with one unpaired electron and 45% of the atoms' spin on one Sn, it has 2 Sn at 2.24 Å, where S had 3 Sn at 2.64 Å, and lies 0.7 Å off the site. Stiff modes rule the phonons' mean energy, and far softer ones the atoms' motion, so that Huang–Rhys factor can't be trusted. In our tests in GaN, this method's emission peaks were 0.15 to 0.9 eV too low.", "The remaining notes are on the crystal's structure and ground state.", "At its size, the gap in r²SCAN+rVV10 is typically 20 to 40% too narrow, by our tests, and can be under half the real one."]}, "run_times": {"this_property": ["Our DFT code, r²SCAN single point, 2 runs (8 atoms): 4 s (50 k-points) and 9 s (210 k-points) on 4 vCPUs (Intel Xeon 6975P-C).", "Our DFT code, r²SCAN single point with band energies, 5 runs (8 atoms): from 5 s (50 k-points, bands at 6 k-points) to 11 s (50 k-points, bands at 35 k-points) on 4 vCPUs, summing to 38 s.", "Our DFT code, HSE06 single point with band energies (8 atoms, 72 k-points, bands at 8 k-points): 2.0 min on 16 vCPUs (AMD EPYC).", "Our DFT code, r²SCAN DFPT Γ-point phonons, permittivity and Born charges with their ground state (8 atoms, 120 k-points, 360-point k-mesh for the density and further k-points of its own for the field's response): 6.5 min on 4 vCPUs (Intel Xeon Platinum 8488C).", "pydefect, finite-size charge corrections, 9 runs: 2 to 3 s each on 4 vCPUs, summing to 21 s.", "Its runs, timed or not, include those on the perfect crystal, and any on an element, but not those behind its hull of competing phases."]}}